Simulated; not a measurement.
{"step": "Rh(C2H4)2(acac)* → Rh(CH3C(O)CHC(CH2)O)(C2H4)2* + H*", "covered_by": "CH3*, 10 in the cell, or 6.4 a nm²", "abbreviations": {"acac": "acetylacetonate, C5H7O2"}, "face": "Rh(111)", "about": "Part of a network of reactions for the thermal atomic layer deposition of Rh on itself. The slab was cut from the crystal at rev-vdW-DF2's lattice (a = 3.811 Å), and is 6.6 Å thick, with its lowest 50% of atoms held. In rev-vdW-DF2's tests of this slab with Cl, CO and an adatom, a finer k-mesh than the energies' moved an energy of adsorption by up to 0.01 eV (0.6%), a wider cell (where the site was the same) by 0.04 eV (2.1%), and more held layers by 0.06 eV (3.0%), where the percentages are of those energies' mean size. The clean slab has no moment in rev-vdW-DF2, but r²SCAN+rVV10 has a magnetic state that is 3 meV an atom lower, which isn't used.", "method": "Plane-wave PAW DFT in our DFT code. rev-vdW-DF2 made the structures and vibrations, from starts that learned potentials proposed, and r²SCAN+rVV10, optB88-vdW and RPBE are single points on those structures. optB88-vdW is close kin to rev-vdW-DF2, so their agreement shows little. RPBE has no dispersion, so it binds large fragments too weakly, to the slab and to each other. A star marks what is adsorbed. Energies are electronic, with no zero-point energy unless they say so. PET-MAD ran with D3 dispersion. The slab is Rh100, with its lowest 50 atoms held, in a cell of 1.57 nm² by 25 Å, with a dipole correction. Its k-mesh is 2×2 shifted for structures and 3×3 for energies, which are extrapolated from a Gaussian smearing of 0.2 eV. Each energy had a search for lower electronic states. rev-vdW-DF2's also tested for a magnet, and the other methods have spin only where it found one. In a bond or a structure the slab's atoms are marked (s) and the layer's (l), and z is from the slab's highest atom under the layer alone. Atoms count as bonded within 1.22 times the sum of their covalent radii plus 0.1 Å, and hollows of different stacking aren't told apart. Wavenumbers are with the slab held still, so by the reduced mass the stretch of a bond to one of its atoms is too low, by up to about half where that atom is much the lighter. The layer is held still too, so the stretch of a heavy atom's bond to one of its light atoms can be several times too low. The layer's copies are spectators, and whatever the equation names is added to them. Every structure has that same count, which stay whole on the slab but are arranged anew, and its energy is taken against the layer alone, as its own search arranged it, which needn't be the lowest way. What is added can squeeze the spectators into the rest of a small cell, which can cost more than on a wide face at this coverage. Only a metal atom that is added, bare or in a complex, may bond to spectators, and not if one of its ligands is their like. Any other bond to one counts as another species, and so as another step. Whether such a layer would form, or last at a process's temperature, isn't tested here. Each reactant and product is at its lowest found, in a cell of its own with the whole layer. But Rh(C2H4)2(acac)* was sought by landing the free molecule, so a lower form may lie behind a barrier. A path may pass through such a form, and the values still count from the given one.", "the_layer_alone_in_rev-vdW-DF2": {"copies_by_their_bonds": {"C to 1 Rh": 5, "C to 3 Rh": 5}}, "search": "The learned potential PET-MAD began 18 scans and 40 guesses with the bonds half made, tried tops in 64 further arrangements of the spectators, and refined the lowest. DFT tried 3 of its lowest paths, and a lower one may exist. Moves between sites, of the spectators too, are taken to be faster than the step.", "known_errors": ["Against 15 barriers of small molecules on Ru, Rh, Ir and NiAl, derived from measurements (three are those of functionals that match molecular beams, one of them RPBE), the mean absolute error was 0.41 eV (46% of the mean size) in rev-vdW-DF2, 0.50 (55%) in r²SCAN+rVV10, 0.35 (39%) in optB88-vdW and 0.16 (18%) in RPBE. On average rev-vdW-DF2 put the 7 from the gas 0.56 eV (77%) too low, the 5 splittings on the surface 0.29 eV (31%) too low and the 3 recombinations 0.28 eV (22%) too high. In rev-vdW-DF2, 29 differences between them of over 0.2 eV (0.87 on average) were 58% off, and 86% had the right sign. So rev-vdW-DF2 missed our pass mark (0.2 eV and 25%, with differences under 50% off and 85% right in sign). RPBE met it. Trends between faces are barely tested. No measured case had a halogen, a precursor or a large ligand, or was on Mo or a silicide.", "In all 26 whole reactions that were checked against tabulated enthalpies (of metal halides, carbonyls and RuO₄), all four methods put the way from the gaseous precursor to the film too far uphill, by a mean 1.6 to 1.9 eV a molecule (47% to 57% of the mean size). Their spread doesn't show this error, and how it's shared among the steps is unknown.", "That check is of clean faces. Among spectators only two values were checked, water's binding among O on Ru and CO's barrier to burning among O on Rh (with 0.44 of a layer, against the measured 0.5), and the mean absolute error was 0.18 eV (20% of the mean size) in rev-vdW-DF2, 0.33 (37%) in r²SCAN+rVV10, 0.18 (21%) in optB88-vdW and 0.27 (30%) in RPBE. These are too few for a pass.", "A lower arrangement may exist. A fragment that is no step's reactant has seldom had such a start.", "Of 161 random states and tops on covered faces, a search twice as long from another seed found one lower by over 0.1 eV for 29 (18%), by 1.12 eV at most, and only a higher one for 25. It found one for 1 of the 2 that had none.", "In 14 random cases with no spin in the narrower cells, VASP's r²SCAN+rVV10 gave the saddles' heights over their two ends within 0.008 eV of this program's on average (1.0% of their mean size), and 0.04 eV at worst."], "outcome": "The top is a saddle that was converged on DFT's forces, with a negative curvature along its mode. DFT relaxations from its two sides gave the structures before and after it. Those could stop at 0.05 eV/Å, so either may be a shelf and no true minimum.", "top_above_the_reactants_eV": {"covered": {"rev-vdW-DF2": 1.02, "r²SCAN+rVV10": 0.71, "optB88-vdW": 1.14, "RPBE": 2.74, "range": "2.03 eV, 145% of their mean size (0.43 eV without RPBE)"}, "clean": {"rev-vdW-DF2": 0.45, "r²SCAN+rVV10": 0.39, "optB88-vdW": 0.54, "RPBE": 0.55}}, "top_above_the_free_molecule_eV": {"covered": {"rev-vdW-DF2": 0.11, "r²SCAN+rVV10": -0.32, "optB88-vdW": -0.16, "RPBE": 3.2, "range": "3.52 eV, 372% of their mean size (0.43 eV without RPBE)", "signs": "differ"}, "clean": {"rev-vdW-DF2": -2.02, "r²SCAN+rVV10": -2.73, "optB88-vdW": -1.94, "RPBE": 1.02}}, "rise_of_the_top_from_the_clean_face_eV": {"rev-vdW-DF2": 2.13, "r²SCAN+rVV10": 2.4, "optB88-vdW": 1.78, "RPBE": 2.18, "range": "0.62 eV, 29% of their mean size (0.62 eV without RPBE)", "signs": "agree"}, "rates": {"about": "By transition-state theory, at kT/h over the highest in free energy of the top and the two sides, with no tunnelling, diffusion or count of equivalent paths. Where two fragments meet, a constant is per site, and is to be multiplied by both coverages. The adsorbate's atoms vibrate harmonically on a rigid slab, with imaginary modes and those under 50 cm⁻¹ raised to that, which understates the entropy of what is loosely bound. They leave out the layer's own vibrations and the entropy of its arrangements. The products apart have no energy here, so no rise to them is counted.", "°C": [200, 300, 400], "forward": {"rev-vdW-DF2_zero_point_change_to_the_top_eV": -0.16, "rev-vdW-DF2_prefactor_over_the_top_at_300_°C_per_s": "3.5e+10", "log10_rate_constant_per_s": {"rev-vdW-DF2": [1.5, 3.0, 4.2], "r²SCAN+rVV10": [4.7, 5.7, 6.4], "optB88-vdW": [0.1, 1.9, 3.2], "RPBE": [-16.9, -12.1, -8.7], "range": [21.6, 17.8, 15.1], "range_without_RPBE": [4.6, 3.8, 3.2]}}, "from_the_gas": {"about": "Of an ideal gas that is trapped at every collision, and then either leaves or takes this step, on 15 sites a nm². It assumes a free way to where the path begins, which may be a ready hole in the layer, so the real chance may be orders of magnitude lower.", "collisions_per_site_and_s_at_10_Pa": [5000.0, 4600.0, 4200.0], "log10_chance_per_collision_if_the_way_in_is_free": {"rev-vdW-DF2": [-7.7, -7.6, -7.5], "r²SCAN+rVV10": [-3.0, -3.7, -4.2], "optB88-vdW": [-4.8, -5.2, -5.5], "RPBE": [-40.6, -34.8, -30.6], "range": [37.6, 31.1, 26.4], "range_without_RPBE": [4.7, 3.9, 3.3]}}}, "in_rev-vdW-DF2": {"apart": {"Rh(C2H4)2(acac)*": "no bond to the slab"}, "along_the_path": {"before": {"eV_against_the_top_on_the_structures_mesh": -0.56, "parting_C23–H25_Å": 1.09, "bonded": "C to 1 Rh (×2); O to 1 Rh"}, "top": {"eV_against_the_top_on_the_structures_mesh": 0.0, "parting_C23–H25_Å": 1.38, "bonded": "C to 1 Rh (×3); H to 2 Rh; O to 1 Rh"}, "after": {"eV_against_the_top_on_the_structures_mesh": -0.43, "parting_C23–H25_Å": 2.25, "bonded": "C to 1 Rh (×2); H to 3 Rh; O to 1 Rh"}}, "at_the_top": {"bonds_to_the_slab_Å": {"C20–Rh(s)": [2.2], "C22–Rh(s)": [2.25], "C23–Rh(s)": [2.26], "H25–Rh(s)": [1.74, 1.99], "O27–Rh(s)": [2.2]}, "own_bonds_Å": {"Rh1–C2": 2.11, "Rh1–C5": 2.11, "C2–C5": 1.41, "Rh1–C8": 2.11, "Rh1–C11": 2.11, "C8–C11": 1.4, "C14–C18": 1.5, "Rh1–O19": 2.06, "C18–O19": 1.27, "C18–C20": 1.44, "C20–C22": 1.47, "C22–C23": 1.45, "C23–H25": 1.38, "Rh1–O27": 2.11, "C22–O27": 1.35}, "bader_charge_e": -0.16, "bader_charges_e": {"Rh1": 0.68, "C2": -0.07, "C5": -0.07, "C8": -0.07, "C11": -0.09, "C14": -0.0, "C18": 0.79, "O19": -1.1, "C20": -0.1, "C22": 0.54, "C23": -0.09, "O27": -1.06}, "work_function_eV": {"the_layer_alone": 4.37, "with_it": 4.05}, "wavenumbers_cm-1": "591i 46 55 81 92 99 115 128 142 149 170 187 214 224 246 252 278 296 342 381 403 415 423 428 454 480 499 549 578 635 676 704 724 801 805 816 867 887 903 926 941 953 957 977 978 988 1009 1060 1077 1161 1184 1190 1219 1232 1236 1257 1331 1385 1393 1404 1413 1420 1426 1484 1495 1499 1530 2896 2908 2962 2965 3006 3018 3020 3026 3046 3069 3086 3092 3104 3109", "to_the_nearest_spectators_Å": ["H16–H(l) 1.96", "H26–H(l) 2.02", "H13–H(l) 2.32"], "structure_Å": "Rh1 0.00 0.00 3.77; C2 0.41 0.51 5.78; H3 0.62 -0.35 6.42; H4 -0.40 1.16 6.11; C5 1.42 1.03 4.94; H6 1.39 2.08 4.62; H7 2.41 0.57 4.91; C8 0.21 -2.03 4.33; H9 0.28 -2.17 5.41; H10 -0.62 -2.55 3.85; C11 1.33 -1.63 3.59; H12 1.40 -1.83 2.51; H13 2.29 -1.47 4.09; C14 -2.64 3.41 3.30; H15 -3.45 3.25 4.04; H16 -3.09 3.83 2.38; H17 -1.92 4.12 3.72; C18 -1.99 2.10 3.01; O19 -0.95 1.82 3.69; C20 -2.64 1.21 2.08; H21 -3.72 1.43 2.06; C22 -2.36 -0.23 2.02; C23 -3.41 -1.19 2.31; H24 -4.27 -0.81 2.86; H25 -4.09 -1.82 1.30; H26 -3.01 -2.12 2.73; O27 -1.08 -0.67 2.09; Rh(s) -2.09 1.60 -0.01; Rh(s) -3.36 -0.80 0.09; Rh(s) -4.79 -3.17 0.01; Rh(s) -0.66 -0.76 -0.07; H(l) -4.22 5.43 2.50; H(l) -1.64 -3.34 1.90; H(l) 3.69 -1.00 2.29"}}, "notes": ["Rh(C2H4)2(acac)* is bound differently on the clean face (Rh to 2 Rh; C to 1 Rh (×3); O to 1 Rh (×2)), so the two faces' values are of unlike states.", "In RPBE the reactant lies above the free molecule at this structure, so barriers and rates from that state mean little there."], "doubts": ["The barrier to getting through the layer from the gas has no estimate here, and may be what limits this step.", "Some of these results are doubtful; see the notes after them."], "notes_on_the_results": {"doubts": ["On PET-MAD 12 of 112 starts of Rh(C2H4)2(acac)* on the clean face broke up, so it may split as it lands. Its state is only the lowest that stayed whole."]}, "run_times": ["a search for a fragment's layers with the learned potential PET-MAD (200 atoms): 8,396 s on 16 vCPUs (Intel Xeon).", "anneals by molecular dynamics, and relaxations with a learned potential, and not DFT (140 atoms): 121 s on one shared H100.", "relaxations with a learned potential, and not DFT (140 atoms): 2 s on one shared H100.", "rev-vdW-DF2 relaxation of a slab in our DFT code, 4 runs (140 atoms): 254 to 382 s each on 16 vCPUs (Intel Xeon).", "rev-vdW-DF2 single point on a slab in our DFT code, with a search for lower electronic states, 4 runs (140 to 167 atoms): 83 to 1,814 s each on 16 vCPUs (AMD EPYC, Intel Xeon).", "a search for a fragment's poses with the learned potential PET-MAD (127 atoms): 2,050 s on 16 vCPUs (AMD EPYC).", "a search for a step's saddles with the learned potential PET-MAD, 2 runs (127 to 167 atoms): 1,677 to 1,755 s each on 16 vCPUs (AMD EPYC, Intel Xeon).", "a search for a fragment's poses among spectators with the learned potential PET-MAD (167 atoms): 1,931 s on 16 vCPUs (Intel Xeon).", "rev-vdW-DF2 search for a saddle and its ends in our DFT code, with the learned potential PET-MAD choosing the steps (167 atoms): 5,905 s on 16 vCPUs (Intel Xeon).", "r²SCAN+rVV10 single point on a slab in our DFT code, with a search for lower electronic states, 2 runs (140 to 167 atoms): 593 to 771 s each on 16 vCPUs (Intel Xeon).", "optB88-vdW single point on a slab in our DFT code, with a search for lower electronic states, 2 runs (140 to 167 atoms): 125 to 182 s each on 16 vCPUs (AMD EPYC, Intel Xeon).", "RPBE single point on a slab in our DFT code, with a search for lower electronic states, 2 runs (140 to 167 atoms): 146 to 363 s each on 16 vCPUs (Intel Xeon).", "rev-vdW-DF2 force constants of an adsorbate by finite differences in our DFT code, 5 runs (167 atoms): 1,238 to 3,825 s each on 16 vCPUs (AMD EPYC, Intel Xeon)."]}